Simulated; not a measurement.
{"formula": "Be2GeSiP4", "space_group": "I-4", "property": "relaxed structure and formation energy", "method": {"name": "r²SCAN", "program": "dft", "known_error": "On compounds other than oxides and halides in our tests, it missed measured formation enthalpies by 0.06 eV per atom and volumes by 1.6% on average. Its competing phases and elements may have used one too. Put on one zero, their energies agreed within 0.13 meV per atom in nine of ten, but about one magnetic run in fifty ended in another state."}, "notes": ["A learned potential took the relaxation's first steps, and DFT finished it. No distortion of lower symmetry was looked for, except any that an order of spins or orbitals brings, so the crystal may be unstable against one.", "The hull is built from a list of measured and predicted phases of these elements, in the same method. Most of those were relaxed by a learned potential and then loosely by DFT, which in a few left the potential's cell as it was.", "A label such as Be1 counts that element's sites, in the structure's order.", "The formation energy is relative to hcp Be, diamond Ge, diamond Si and black P (measured enthalpies usually start from red P or else from white P, which lies higher).", "Our list of phases has no other structure of this formula, so none was compared."], "structure": {"cell": {"a": 5.152, "c": 10.293}, "sites": [["Be", "2a", 0, 0, 0], ["Be", "2c", 0, 0.5, 0.25], ["Ge", "2b", 0, 0, 0.5], ["Si", "2d", 0, 0.5, 0.75], ["P", "8g", 0.2306, 0.2437, 0.1274]], "relaxed_in": "r²SCAN", "before_relaxation": {"source": "a calculated one from the Open Quantum Materials Database", "space_group": "I-4", "cell": {"a": 5.168, "c": 10.286}, "sites": [["Be", "2a", 0, 0, 0], ["Be", "2c", 0, 0.5, 0.25], ["Ge", "2b", 0, 0, 0.5], ["Si", "2d", 0, 0.5, 0.75], ["P", "8g", 0.2273, 0.2429, 0.1276]]}}, "values": {"formation_energy_eV_per_atom": -0.397, "energy_above_hull_meV_per_atom": 0, "cohesive_energy_eV_per_atom": 4.11, "band_gap_eV": 1.09, "gap_is_direct": false, "least_direct_gap_eV": 1.54, "density_g_per_cm3": 2.95, "volume_Å3_per_atom": 17.08, "magnetic_order": "none", "dimensions_of_bonding": 3, "is_polar": false, "nearest_neighbours_Å": {"Be–P": 2.17, "Si–P": 2.26, "Ge–P": 2.32}, "neighbours": {"Be1": "4 P at 2.17 Å [BeP₄ tetrahedron]", "Be2": "4 P at 2.18 Å [BeP₄ tetrahedron]", "Ge": "4 P at 2.32 Å [GeP₄ tetrahedron]", "Si": "4 P at 2.26 Å [SiP₄ tetrahedron]", "P": "2 Be at 2.17 and 2.18 Å, 1 Si at 2.26 Å and 1 Ge at 2.32 Å"}, "shortest_distances_of_other_pairs_Å": {"Be–Be": 3.64, "Be–Ge": 3.64, "Be–Si": 3.64, "Ge–Si": 3.64}, "lowest_mixture_of_other_formulas": [{"formula": "BeGeP2", "space_group": "I-42d", "share_of_atoms": 0.5, "formation_energy_eV_per_atom": -0.341, "structure_is_from": "the Materials Project"}, {"formula": "BeSiP2", "space_group": "I-42d", "share_of_atoms": 0.5, "formation_energy_eV_per_atom": -0.453, "structure_is_from": "the Materials Project"}], "energy_above_that_mixture_meV_per_atom": 0}, "notes_on_the_results": {"notes": ["Through its 4 P, each Be shares corners with 4 Be (Be–P–Be 114°), 4 Ge and 4 Si. Through its 4 P, Ge shares corners with 8 Be and 4 Si. Through its 4 P, Si shares corners with 8 Be and 4 Ge.", "The relaxed crystal is itself among the listed phases, one from OQMD.", "No moments survive from a start with parallel spins.", "The band gap is indirect, from Γ to the zone-boundary point k = (0, 0, 1). The least direct gap lies at Γ. Here k is in the reciprocal axes of the conventional cell.", "At its size, the gap in r²SCAN is typically 20 to 40% too narrow, by our tests, and can be under half the real one."]}, "run_times": {"relaxation_and_ground_state": ["The learned potential PET-MAD, first guess at the structure, which DFT may not use (8 atoms): 16 s on 4 vCPUs (AMD EPYC).", "r²SCAN single point, 2 runs (8 atoms): 6 s (75 k-points, spin-polarised) and 9 s (245 k-points) on 4 vCPUs.", "r²SCAN relaxation (8 atoms, 75 k-points, 4 steps): 5 s on 4 vCPUs (AMD EPYC 9R45).", "r²SCAN single point with band energies, 2 runs (8 atoms, 75 k-points): 14 s (bands at 6 k-points) and 23 s (bands at 81 k-points) on 4 vCPUs.", "Together these used 4.9 vCPU-minutes."]}}